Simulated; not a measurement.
{"formula": "BaPt2InSn", "space_group": "P2_1/m", "property": "plasma frequency and Fermi velocity", "method": {"name": "r²SCAN", "program": "The DFT code and BoltzTraP2 26.3.1", "known_error": "In our tests on 28 metals, its plasma frequencies missed the measured ones by 13% in the median and were mostly too high, most of all in the magnets Fe and FeSn, at 1.7 and 2.6 times the measured."}, "notes": ["BoltzTraP2 interpolated the bands from 1720 irreducible k-points. The sums over the Fermi surface are at 300 K, without spin–orbit coupling. The plasma frequency is Drude's, unscreened. All electrons are taken to have one mean free path λ, which isn't calculated. Correlations that make electrons heavier are left out."], "structure": {"cell": {"a": 4.891, "b": 4.713, "c": 10.594, "beta": 92.58}, "sites": [["Ba", "2e", 0.2351, 0.25, 0.2447], ["Pt", "2e", 0.2695, 0.25, 0.633], ["Pt", "2e", 0.8202, 0.25, 0.0034], ["In", "2e", 0.756, 0.25, 0.502], ["Sn", "2e", 0.3058, 0.25, 0.8889]], "relaxed_in": "r²SCAN", "starting_structure": "a calculated one from the Open Quantum Materials Database"}, "values": {"plasma_frequency_eV": 3.81, "rms_fermi_velocity_1e5_m_per_s": 4.85, "resistivity_times_mean_free_path_1e-16_ohm_m2": 17.6, "lowest_plasma_frequency_eV": 3.14, "highest_plasma_frequency_eV": 4.57, "resistivity_times_mean_free_path_along_best_axis_1e-16_ohm_m2": 12.3, "resistivity_times_mean_free_path_along_worst_axis_1e-16_ohm_m2": 27.3}, "ground_state": {"method": "r²SCAN", "program": "dft", "energy_above_hull_meV_per_atom": 0, "magnetic_order": "none"}, "notes_on_the_results": {"notes": ["The plasma frequency is 4.57 eV along b, 3.58 at 7° from a and 3.14 at 7° from the normal to the ab plane, with a root mean square of 3.81. On their own k-mesh, these sums have 0.58 states per eV and atom at the Fermi level.", "The resistivity times λ is 12.3 × 10⁻¹⁶ Ω m² along b, 19.0 along a and 27.3 normal to the ab plane, with a harmonic mean of 17.6."]}, "run_times": {"this_property": ["r²SCAN single point with band energies, 8 runs (10 atoms, 196 k-points): from 14 s (bands at 88 k-points) to 39 s (bands at 860 k-points) on 16 vCPUs (AMD EPYC), summing to 3.3 min.", "BoltzTraP2, band interpolation and Boltzmann transport, 4 runs (10 atoms, 8 bands): from 4 s (246 irreducible k-points) to 14 s (1,720 irreducible k-points) on 4 vCPUs (Intel Xeon), summing to 29 s.", "Together these used 54 vCPU-minutes."]}}